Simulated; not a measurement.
{"material": "amorphous Ge₈Sb₈Te₈₄", "nominal_atomic_percent": {"Ge": 8.0, "Sb": 8.0, "Te": 84.0}, "how_its_cells_were_made": "A learned potential (a NEP) cooled 6 melts of about 100 atoms (starting temperature 1200 K) at 0.7 to 2.1 K/ps, under 0.3 GPa, and another, PET-MAD, annealed them. VASP, in r²SCAN+rVV10 without spin, then relaxed each glass's atoms and volume at 0 K. The melts were cooled under a load, which was chosen to bring six trial glasses near their measured densities. So fast a quench leaves more disorder than a real glass has, and the composition may really crystallise or unmix.", "cell": "Number 2 of 6. One cell's values scatter about the glass's.", "atoms_in_the_cell": {"Ge": 8, "Sb": 8, "Te": 84}, "structure": {"method": "A learned potential's quench, last relaxed in r²SCAN+rVV10 by our DFT code.", "cubic_cell_side_angstrom": 15.329, "positions_angstrom": {"Ge": [[11.65, 5.28, 0.09], [9.8, 1.98, 13.97], [11.3, 8.49, 11.07], [3.99, 5.28, 9.17], [13.05, 4.25, 9.04], [0.14, 10.09, 2.49], [0.89, 4.18, 11.61], [6.38, 14.91, 4.24]], "Sb": [[9.09, 4.97, 5.68], [0.96, 14.44, 3.61], [0.64, 1.83, 14.97], [9.74, 12.86, 4.31], [2.7, 12.34, 10.94], [6.73, 10.25, 5.78], [2.98, 14.84, 7.38], [14.5, 6.54, 2.21]], "Te": [[1.18, 9.43, 9.02], [9.38, 15.07, 10.3], [1.9, 11.04, 6.26], [4.41, 7.14, 11.12], [11.87, 3.21, 1.61], [6.71, 13.13, 6.14], [13.22, 9.32, 8.81], [0.22, 3.34, 9.12], [2.14, 8.85, 4.31], [6.93, 3.42, 11.42], [2.49, 4.5, 14.25], [11.49, 2.34, 8.16], [12.22, 12.67, 2.79], [11.35, 6.53, 3.87], [14.14, 15.04, 0.06], [12.74, 9.01, 4.38], [6.62, 7.18, 2.76], [6.79, 2.66, 1.68], [9.77, 2.33, 11.19], [3.83, 7.13, 7.15], [10.88, 13.33, 6.99], [5.79, 14.08, 1.83], [3.11, 12.8, 4.43], [12.58, 3.18, 5.7], [0.48, 9.27, 13.83], [1.67, 12.05, 1.41], [9.42, 14.32, 13.28], [3.55, 1.59, 9.21], [6.65, 13.9, 13.51], [9.23, 0.32, 7.0], [14.28, 0.83, 11.13], [12.28, 8.66, 13.65], [8.94, 10.81, 8.56], [3.99, 9.51, 9.25], [6.02, 8.03, 15.15], [4.26, 10.12, 0.45], [6.62, 11.53, 12.12], [2.9, 13.68, 13.43], [8.14, 9.73, 14.28], [4.49, 1.39, 4.71], [1.11, 6.61, 8.75], [1.03, 4.47, 5.38], [11.18, 11.2, 14.0], [8.58, 1.09, 4.32], [14.99, 6.6, 11.26], [3.72, 4.97, 5.21], [0.84, 0.8, 6.0], [12.9, 14.52, 12.9], [14.33, 11.68, 4.46], [8.19, 12.6, 1.53], [4.97, 4.95, 12.98], [12.74, 0.63, 4.46], [7.32, 8.89, 9.78], [3.05, 0.76, 2.41], [9.82, 4.86, 13.64], [13.19, 11.83, 10.08], [5.94, 0.27, 10.0], [14.11, 2.97, 12.97], [7.07, 1.96, 14.29], [5.07, 9.84, 3.55], [9.19, 10.03, 4.36], [7.25, 2.98, 6.82], [2.82, 1.11, 13.3], [11.13, 9.7, 6.74], [1.95, 7.08, 1.6], [5.27, 12.9, 9.65], [15.13, 7.15, 5.12], [8.67, 8.0, 12.04], [10.01, 14.53, 0.81], [10.65, 11.34, 11.21], [13.61, 14.59, 6.68], [9.94, 6.07, 8.2], [14.08, 5.76, 14.62], [10.83, 7.48, 1.3], [6.97, 6.84, 5.69], [14.45, 3.75, 2.87], [0.99, 13.61, 9.05], [3.37, 4.73, 1.62], [6.77, 4.84, 8.91], [12.35, 5.47, 11.35], [8.29, 4.93, 2.05], [12.6, 6.3, 7.4], [3.05, 10.01, 13.25], [14.95, 11.73, 14.85]]}}, "density": {"method": "The volume that VASP's r²SCAN+rVV10 gave after the learned potential's quench.", "known_error": "It was about 4% under the measured density in 32 chalcogenide glasses and films.", "g_per_cm3": 5.66}, "thermal_conductivity": {"method": "Calculated by the harmonic theory of Allen and Feldman, in r²SCAN+rVV10 without spin, by our plane-wave PAW DFT code. That relaxed the cell's atoms again at its volume, to 0.003 eV/Å, and found its force constants by perturbation theory, at 300 eV and Γ. They were interpolated to 4×4×4 wavevectors, with the long-ranged forces of the Born charges. A mode's diffusivity sums its couplings to the others by the heat flux, and we gave that sum's delta function a Gaussian's standard deviation of 0.25 meV, which is four spacings of the lower half of the modes. The modes have Bose–Einstein statistics, and the structure is frozen at every temperature. Anharmonicity, the long free paths of sound waves, any electrons' heat and a film's interfaces are left out.", "known_error": "It usually reads low, and it failed its check on changes. For about 35 chalcogenide glasses and films at room temperature, it gave a median of about 0.75 of the measured value, and 0.6 to 1.15 for eight in ten. Most bulk selenides read about 0.7, as did Ge₂Sb₂Te₅, the best-measured film, while one laboratory's films and two Te-rich glasses mostly read high. It followed the changes among bulk Ge–Ga–Se glasses, but among like tellurides it did worse than assuming none. Other temperatures are unchecked, and many such glasses soften or crystallise below 600 K.", "cautions": ["Some of these results are doubtful; see the notes after them."], "at_300_k_w_per_m_k": 0.14, "along_x_y_and_z_at_300_k_w_per_m_k": [0.141, 0.137, 0.142], "by_temperature_w_per_m_k": {"100 K": 0.133, "150 K": 0.137, "200 K": 0.139, "250 K": 0.14, "300 K": 0.14, "400 K": 0.14, "500 K": 0.141, "600 K": 0.141}, "notes_on_the_results": {"cautions": ["In this cell, some interpolated modes away from Γ are imaginary, and are left out."]}}, "dielectric_response": {"method": "Perturbation theory in r²SCAN+rVV10 by our DFT code, on one shifted k-point, with the ions' part from the harmonic modes at Γ. One soft mode can dominate that part in a cell.", "known_error": "These weren't checked against measurements, and defect levels in a quenched cell's gap can inflate them. In 99 chalcogenide cells the electronic constant was a median 6% above that of a method in VASP, and the static one 9%. In this cell, the program warned that the k-points may be too few for this response.", "electronic_dielectric_constant": 24.0, "static_dielectric_constant": 66.9, "mean_born_charges_e": {"Ge": 2.18, "Sb": 3.45, "Te": -0.54}}, "notes_on_the_results": {"remarks": ["1 of the 6 melts showed Bragg peaks at first, and ended amorphous only when cooled again, faster."]}, "run_times": ["r²SCAN+rVV10 relaxation, perturbation theory with a field and Allen–Feldman sums in our DFT code (100 atoms): 3,412 s on 16 vCPUs (AMD EPYC)."]}